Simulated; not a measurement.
{"formula": "AgTaO3", "space_group": "P4/mbm", "property": "infrared spectrum", "method": {"name": "r²SCAN, from the harmonic vibrations at Γ and the Born charges", "program": "dft", "known_error": "In our tests of r²SCAN on 200 measured infrared and Raman lines of 41 crystals, half of the frequencies were within 1.6% and nine in ten within 7%, soft ones worst, but no intensity was compared with a measurement."}, "notes": ["The lines are at their harmonic, transverse frequencies, and a negative one is imaginary. Stability away from Γ wasn't calculated. Intensities are areas, averaged over directions and for a mole of the formula as it's written. A relative one has the largest as 100, and is null where symmetry forbids the line. Brackets give the direction of the field that is absorbed. Only the main shares of the kinetic energy are given. A line with no motion named may still stretch bonds.", "The values leave out spin–orbit coupling.", "The remaining notes are on the crystal's structure and ground state.", "r²SCAN puts Cu's and Ag's filled d levels too high, so such a compound's gap is typically 0.8 to 1.5 eV too narrow, and can close."], "caution": "Some of these results are doubtful; see the notes after them.", "values": {"infrared_active_lines": 10, "strongest_line_cm-1": null, "as_calculated_for_the_unstable_structure": {"strongest_line_cm-1": null, "its_intensity_km_per_mol": null, "total_intensity_km_per_mol": 10032, "highest_polar_longitudinal_frequency_cm-1": 789, "lines": [{"frequency_cm-1": -40, "symmetry": "Eu (⊥ c)", "relative_intensity": 100, "raman_active": false, "kinetic_energy": "O 48%, Ag 30%, Ta 23%"}, {"frequency_cm-1": 33, "symmetry": "A1u", "relative_intensity": null, "raman_active": false, "kinetic_energy": "Ta 100%"}, {"frequency_cm-1": 47, "symmetry": "A2u (∥ c)", "relative_intensity": 50, "raman_active": false, "kinetic_energy": "Ta 43%, O 38%, Ag 19%"}, {"frequency_cm-1": 70, "symmetry": "Eu (⊥ c)", "relative_intensity": 13, "raman_active": false, "kinetic_energy": "Ag 69%, Ta 29%"}, {"frequency_cm-1": 82, "symmetry": "B1u", "relative_intensity": null, "raman_active": false, "kinetic_energy": "Ag 98%"}, {"frequency_cm-1": 105, "symmetry": "Eu (⊥ c)", "relative_intensity": 44, "raman_active": false, "kinetic_energy": "Ag 62%, O 35%"}, {"frequency_cm-1": 121, "symmetry": "A2u (∥ c)", "relative_intensity": 36, "raman_active": false, "kinetic_energy": "Ag 48%, O 48%"}, {"frequency_cm-1": 183, "symmetry": "Eu (⊥ c)", "relative_intensity": 0, "raman_active": false, "kinetic_energy": "O 61%, Ta 33%"}, {"frequency_cm-1": 215, "symmetry": "A1g", "relative_intensity": null, "raman_active": true, "kinetic_energy": "O 100%"}, {"frequency_cm-1": 227, "symmetry": "B1u", "relative_intensity": null, "raman_active": false, "kinetic_energy": "O 98%"}, {"frequency_cm-1": 233, "symmetry": "Eu (⊥ c)", "relative_intensity": 7, "raman_active": false, "kinetic_energy": "O 78%, Ta 21%"}, {"frequency_cm-1": 292, "symmetry": "Eg", "relative_intensity": null, "raman_active": true, "kinetic_energy": "O 100%"}, {"frequency_cm-1": 314, "symmetry": "Eu (⊥ c)", "relative_intensity": 3, "raman_active": false, "kinetic_energy": "O 62%, Ta 37%"}, {"frequency_cm-1": 436, "symmetry": "B2g", "relative_intensity": null, "raman_active": true, "kinetic_energy": "O 100%"}, {"frequency_cm-1": 492, "symmetry": "A1u", "relative_intensity": null, "raman_active": false, "kinetic_energy": "O 100%", "motion": "stretches Ta–O"}, {"frequency_cm-1": 522, "symmetry": "Eu (⊥ c)", "relative_intensity": 75, "raman_active": false, "kinetic_energy": "O 100%", "motion": "stretches Ta–O"}, {"frequency_cm-1": 536, "symmetry": "A2u (∥ c)", "relative_intensity": 44, "raman_active": false, "kinetic_energy": "O 100%", "motion": "stretches Ta–O"}, {"frequency_cm-1": 620, "symmetry": "B1g", "relative_intensity": null, "raman_active": true, "kinetic_energy": "O 100%", "motion": "stretches Ta–O"}, {"frequency_cm-1": 887, "symmetry": "A2g", "relative_intensity": null, "raman_active": false, "kinetic_energy": "O 100%", "motion": "stretches Ta–O"}]}}, "structure": {"cell": {"a": 5.537, "c": 3.964}, "sites": [["Ag", "2c", 0, 0.5, 0.5], ["Ta", "2a", 0, 0, 0], ["O", "2b", 0, 0, 0.5], ["O", "4g", 0.2044, 0.7044, 0]], "relaxed_in": "r²SCAN", "starting_structure": "a calculated one from the Open Quantum Materials Database"}, "ground_state": {"method": "r²SCAN", "program": "dft", "energy_above_hull_meV_per_atom": 2, "magnetic_order": "none"}, "notes_on_the_results": {"notes": ["By symmetry, the optical modes are A1g + B1g + B2g + Eg, seen in Raman spectra alone; 3A2u + 7Eu, seen in infrared spectra alone; and 2A1u + A2g + 2B1u, seen in neither.", "The mode at 40i cm⁻¹ would give the strongest line if its frequency were real. No line or strength counts as a value, since the structure is unstable.", "The Born charges, as means over directions and each element's atoms, are 1.46 for Ag, 8.62 for Ta and −3.36 for O.", "An imaginary frequency means that in r²SCAN the crystal would distort along that vibration. Moving the atoms along the vibration at 40i cm⁻¹ would lower the space group to Amm2 or Pmc2_1, or further, depending on how its components are combined."]}, "run_times": {"this_property": ["r²SCAN DFPT Γ-point phonons, permittivity and Born charges with their ground state (10 atoms, 175 k-points, 175-point k-mesh for the density and further k-points of its own for the field's response): 28 s on 16 vCPUs (AMD EPYC)."]}}